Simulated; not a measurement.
{"formula": "Y2Si(PO4)2(P2O7)", "space_group": "P2_12_12", "property": "orbital make-up of the electronic states", "method": {"name": "r²SCAN, with Löwdin's projections of the states", "program": "our DFT code", "known_error": "In our tests on 61 crystals, our DFT code and VASP agreed within 0.05 eV on a centre and 1 point on a share nine times in ten, but another choice of orbitals often changes a share by 10 to 60% of itself, and typically moves a centre by 0.1 eV, or by 0.3 for an early metal's d and 0.7 for a metal's p."}, "notes": ["Our DFT code projects the states on free atoms' orbitals, made orthogonal by Löwdin's method, and our own script averages over energy, so counts and shares are approximate.", "A shell's centre is the mean energy of the middle 80% of its filled states, over all its element's atoms, and its marks are the means around their 10% and 90% points. Its count includes its share of the bonds, so a formally empty shell has one too.", "What a shell has below the lowest energy that is counted, as in the 2s bands of N, O and F, is left out, so its count can be short.", "Energies are from the valence-band top, and states are counted down to −12 eV. A shell may have gaps between its marks, so its centre is a mean and needn't be a level. Weight in a distant band can pull a mark far out, and the centre too.", "The shares of the highest filled and the lowest empty state are means over any states that are degenerate with them. Those within 0.3 eV can differ, since a flatter band nearby can outweigh that state.", "The d shell of Y is wide enough to take in part of the neighbours' states, so its weight in the filled states can be too high.", "The remaining notes are on the crystal's structure and ground state.", "The gap in r²SCAN is typically 20 to 30% too narrow, by our tests."], "caution": "Some of these results are doubtful; see the notes after them.", "values": {"filled_shells": {"Y 4d": {"electrons_per_atom": 1.1, "centre_eV": -3.17, "lower_mark_eV": -5.8, "upper_mark_eV": -0.9}, "Si 3p": {"electrons_per_atom": 0.9, "centre_eV": -6.12, "lower_mark_eV": -8.7, "upper_mark_eV": -3.0}, "P 3p": {"electrons_per_atom": 1.1, "centre_eV": -5.13, "lower_mark_eV": -8.9, "upper_mark_eV": -2.1}, "O 2p": {"electrons_per_atom": 5.0, "centre_eV": -2.73, "lower_mark_eV": -6.7, "upper_mark_eV": -0.4}}, "shares_within_0.3_eV_of_the_valence_band_top_percent": {"O 2p": 97, "Y 4d": 1, "P 3p": 1, "the rest": 1}, "shares_within_0.3_eV_of_the_conduction_band_bottom_percent": {"O 2p": 3, "Y 4d": 3, "P 3p": 1, "Si 3p": 1, "the rest": 92}, "shares_of_the_highest_filled_state_percent": {"O 2p": 98, "the rest": 1}, "shares_of_the_lowest_empty_state_percent": {"O 2p": 2, "Y 4d": 2, "P 3p": 1, "the rest": 95}}, "structure": {"cell": {"a": 7.008, "b": 16.356, "c": 5.461}, "sites": [["Y", "4c", 0.0938, 0.2837, 0.1324], ["Si", "2a", 0, 0, 0.5374], ["P", "4c", 0.088, 0.1692, 0.686], ["P", "4c", 0.1349, 0.4273, 0.6507], ["O", "2b", 0, 0.5, 0.5707], ["O", "4c", 0.0717, 0.0726, 0.7176], ["O", "4c", 0.0773, 0.7922, 0.8308], ["O", "4c", 0.0871, 0.1856, 0.4153], ["O", "4c", 0.093, 0.3981, 0.9033], ["O", "4c", 0.1226, 0.3656, 0.4512], ["O", "4c", 0.1645, 0.97, 0.3504], ["O", "4c", 0.2354, 0.6986, 0.1749]], "relaxed_in": "r²SCAN", "starting_structure": "a calculated one from the Materials Project"}, "ground_state": {"method": "r²SCAN", "program": "our DFT code", "energy_above_hull_meV_per_atom": 11, "magnetic_order": "none"}, "notes_on_the_results": {"notes": ["The rest of the states lies in shells that aren't named, such as most elements' outer s, or in no orbital, as between the atoms. At the conduction-band bottom it is so large that the named shells are a poor description. Most metals' empty p shells aren't projected on, so their neighbours' counts and shares take in part of that weight."]}, "run_times": {"this_property": ["Our DFT code, r²SCAN single point with density of states (44 atoms, 60 k-points, 320-point k-mesh for the density of states): 2.9 min on 16 vCPUs (AMD EPYC)."]}}